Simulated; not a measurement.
{"formula": "Li3IrH6", "space_group": "Pnma", "property": "Bader charges", "method": {"name": "r²SCAN, with Bader's analysis of the density", "program": "our DFT code", "known_error": "In our tests on over 100 crystals, our DFT code's and VASP's mean charges of an element differed by 0.01 e in the median, and by about 0.3 e at most, in perchlorates, where our DFT code's match a calculation with all the electrons."}, "notes": ["A Bader charge is not an oxidation state: in a salt it's usually smaller, and in an alloy it also counts how the atoms share the space.", "Our own script averages the atoms' charges, and gives any maximum of the density on a bond between two like atoms of a non-metal or metalloid to those atoms.", "The values leave out spin–orbit coupling.", "The remaining notes are on the crystal's structure and ground state.", "The gap in r²SCAN is typically 20 to 30% too narrow, by our tests.", "With spin–orbit coupling a gap in r²SCAN is usually too narrow, so it needn't be nearer the real one than the gap without."], "values": {"mean_charges_e": {"Li": 0.89, "Ir": -0.12, "H": -0.43}, "mean_basin_volumes_Å3": {"Li": 3.6, "Ir": 21.5, "H": 8.8}}, "structure": {"cell": {"a": 8.464, "b": 4.742, "c": 8.501}, "sites": [["Li", "4c", 0.0401, 0.25, 0.1323], ["Li", "4c", 0.2292, 0.25, 0.7435], ["Li", "4c", 0.3977, 0.25, 0.0227], ["Ir", "4c", 0.2245, 0.25, 0.3971], ["H", "4c", 0.115, 0.25, 0.5585], ["H", "4c", 0.3294, 0.25, 0.2346], ["H", "8d", 0.1037, 0.0071, 0.3241], ["H", "8d", 0.1559, 0.5033, 0.9688]], "relaxed_in": "r²SCAN", "starting_structure": "a calculated one from the Materials Project"}, "ground_state": {"method": "r²SCAN", "program": "our DFT code", "energy_above_hull_meV_per_atom": 0, "magnetic_order": "none"}, "run_times": {"this_property": ["Our DFT code, r²SCAN single point with Bader charges (40 atoms, 128 k-points): 10 s on 16 vCPUs (AMD EPYC)."]}}